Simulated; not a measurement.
{"material": "amorphous Hf₅₀Zr₃₄Al₁₆ oxynitride with 23% N", "nominal_atomic_percent": {"Al": 5.88, "Hf": 18.37, "N": 14.55, "O": 48.71, "Zr": 12.49}, "how_its_cells_were_made": "The learned potential PET-MAD-S 1.6 cooled 6 melts of about 98 atoms (starting temperature 4200 to 4400 K) at 92 to 290 K/ps, with its pressure corrected to DFT's, to 45% of their starting temperature, and then to 300 K in a few ps. VASP, in r²SCAN+rVV10 without spin, then relaxed each glass's atoms and volume at 0 K. Springs kept the hot anions from pairing. So fast a quench leaves more disorder than a real glass has, and the composition may really crystallise or unmix.", "cell": "Number 6 of 6. One cell's values scatter about the glass's.", "atoms_in_the_cell": {"Al": 6, "Hf": 18, "N": 14, "O": 48, "Zr": 12}, "structure": {"method": "A learned potential's quench, last relaxed in r²SCAN+rVV10 by our DFT code.", "cubic_cell_side_angstrom": 10.519, "positions_angstrom": {"Al": [[5.83, 4.2, 9.72], [3.78, 8.24, 7.85], [3.03, 10.09, 5.15], [8.67, 9.46, 4.4], [5.86, 0.4, 4.34], [6.41, 9.29, 2.24]], "Hf": [[3.57, 1.13, 2.55], [5.26, 10.41, 10.16], [3.72, 4.71, 7.38], [5.19, 1.78, 7.14], [7.3, 9.63, 7.42], [6.7, 6.41, 2.13], [0.3, 1.28, 0.05], [3.87, 4.9, 2.7], [10.12, 7.2, 8.54], [8.65, 9.14, 0.04], [2.39, 2.64, 5.39], [1.9, 9.08, 10.49], [3.11, 2.93, 10.44], [0.84, 3.31, 2.45], [9.55, 2.07, 5.59], [6.26, 7.05, 8.95], [7.94, 4.65, 7.31], [0.7, 3.55, 8.1]], "N": [[3.47, 9.77, 9.17], [1.77, 2.02, 9.12], [5.61, 8.28, 7.26], [1.89, 4.28, 6.56], [7.96, 8.3, 5.59], [1.85, 1.88, 1.34], [9.57, 7.11, 0.1], [9.38, 3.03, 7.4], [4.45, 3.47, 5.82], [5.79, 7.79, 3.4], [6.37, 0.77, 8.6], [3.44, 1.0, 6.38], [4.36, 10.05, 3.84], [1.87, 7.43, 1.38]], "O": [[0.88, 1.67, 6.59], [7.75, 3.5, 1.3], [6.85, 5.8, 0.08], [3.5, 6.63, 6.77], [2.47, 4.64, 9.18], [7.49, 3.69, 9.24], [5.81, 4.78, 3.13], [6.77, 8.92, 9.6], [6.89, 2.95, 6.69], [0.17, 7.18, 6.49], [10.26, 4.85, 1.61], [0.57, 6.24, 4.02], [0.03, 9.78, 1.11], [2.06, 0.79, 4.09], [4.4, 1.45, 0.67], [8.64, 0.6, 6.91], [4.57, 3.02, 8.74], [4.22, 7.11, 9.32], [2.98, 3.13, 3.38], [2.61, 8.97, 6.57], [9.01, 8.89, 8.53], [2.01, 8.73, 4.16], [9.11, 4.76, 5.66], [9.96, 5.18, 8.69], [5.57, 1.91, 3.41], [6.18, 0.34, 6.01], [9.87, 0.23, 4.52], [2.32, 4.53, 1.34], [4.64, 4.24, 0.49], [8.0, 6.58, 7.99], [4.38, 6.5, 1.52], [1.59, 7.45, 9.21], [6.71, 5.5, 5.64], [3.31, 6.34, 3.96], [7.32, 10.25, 3.54], [8.9, 0.65, 10.07], [6.92, 0.23, 1.16], [8.43, 6.18, 3.08], [0.47, 2.98, 4.36], [0.72, 10.13, 9.26], [9.83, 8.51, 3.37], [9.89, 1.76, 2.06], [2.56, 9.92, 1.83], [5.72, 5.2, 8.2], [4.93, 9.13, 1.23], [7.99, 2.48, 4.21], [10.01, 3.05, 10.05], [7.59, 8.21, 1.5]], "Zr": [[8.92, 4.77, 0.06], [10.45, 6.91, 2.0], [3.68, 8.21, 2.69], [1.93, 7.04, 5.45], [2.87, 6.16, 0.01], [0.7, 10.09, 3.07], [6.25, 3.61, 4.77], [8.22, 1.82, 8.59], [6.11, 7.41, 5.42], [9.29, 6.53, 4.95], [7.83, 1.83, 2.22], [2.04, 0.42, 7.87]]}}, "density": {"method": "The volume that VASP's r²SCAN+rVV10 gave after the learned potential's quench.", "known_error": "It was 4% from the measured density (root mean square) in 45 oxide glasses and dense films.", "g_per_cm3": 7.75}, "thermal_conductivity": {"method": "Calculated by the harmonic theory of Allen and Feldman, in r²SCAN+rVV10 without spin, by our plane-wave PAW DFT code. That relaxed the cell's atoms again at its volume, to 0.003 eV/Å, and found its force constants by perturbation theory, at 500 eV and Γ. They were interpolated to 4×4×4 wavevectors, with the long-ranged forces of the Born charges. A mode's diffusivity sums its couplings to the others by the heat flux, and we gave that sum's delta function a Gaussian's standard deviation of 1.2 meV, which is four spacings of the lower half of the modes. The modes have Bose–Einstein statistics, and the structure is frozen at every temperature. Anharmonicity, the long free paths of sound waves, any electrons' heat and a film's interfaces are left out.", "known_error": "It usually reads low, and it failed its check on films. For about 55 bulk oxide glasses at room temperature, it gave a median 0.8 of the measured value, and 0.65 to 1.1 for eight in ten. About a quarter of those were measured as diffusivities, which we multiplied by our own heat capacities. For 19 oxide and nitride films the median was 0.8 too, but that range was 0.5 to 1.6, and it predicted the changes between one laboratory's films no better than assuming none. In–Zn and In–Ga–Zn oxides read 0.45 to 0.75, and no oxide of Hf or Zr could be checked. Other temperatures are nearly unchecked, and the cold values can be much lower still, as Si₃N₄'s was at 100 K.", "at_300_k_w_per_m_k": 0.908, "along_x_y_and_z_at_300_k_w_per_m_k": [0.9, 0.9, 0.923], "by_temperature_w_per_m_k": {"100 K": 0.42, "150 K": 0.598, "200 K": 0.735, "250 K": 0.836, "300 K": 0.908, "400 K": 0.998, "500 K": 1.05, "600 K": 1.08}}, "dielectric_response": {"method": "Perturbation theory in r²SCAN+rVV10 by our DFT code, on a shifted 2×2×2 mesh, with the ions' part from the harmonic modes at Γ. One soft mode can dominate that part in a cell.", "known_error": "These weren't themselves checked against measurements. In 356 oxide cells both constants were a median 2% above those of a method in VASP, whose static constant erred by about 25% against measured oxides. That one was 1.6 to 1.8 times too high for five of nine films with much La or Zr, and only 0.4 to 0.6 of the four highest measured constants, those of Nb₂O₅, SrTa₂O₆, LaLuO₃ and a bismuth borate.", "electronic_dielectric_constant": 5.18, "static_dielectric_constant": 28.4, "mean_born_charges_e": {"Al": 2.96, "Hf": 4.99, "N": -3.19, "O": -2.6, "Zr": 5.15}}, "notes_on_the_results": {"remarks": ["1 of the 6 melts showed Bragg peaks at first, and ended amorphous only when cooled again, faster."]}, "run_times": ["r²SCAN+rVV10 relaxation, perturbation theory with a field and Allen–Feldman sums in our DFT code (98 atoms): 617 s on 16 vCPUs (AMD EPYC)."]}